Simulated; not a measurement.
{"formula": "CaMnF5", "space_group": "P2_1/c", "property": "magnetic ground state among collinear orders", "method": {"name": "r²SCAN+U (U = 1.7 eV on Mn)", "program": "dft", "known_error": "On oxides and halides with a U in our tests, it told rightly whether a magnet has a net moment or is an antiferromagnet in 158 of 184, missed measured ordered moments by 0.3 μB on average, and gave an order to 10 of 11 that really have none. Its competing phases and elements may have used any of our builds. Put on one zero, their energies agreed within 0.13 meV per atom in nine of ten, but about one magnetic run in fifty ended in another state."}, "notes": ["The moments are spins alone, and a site's is that within a sphere whose radius is about 0.4 of its atom's shortest bond.", "In our tests on five chlorides and bromides, the gap in r²SCAN with a U was up to 1.5 eV too narrow. We have tested no fluoride, whose gap may be several eV too narrow."], "caution": "Some of these results are doubtful; see the notes after them.", "structure": {"cell": {"a": 5.425, "b": 9.94, "c": 7.934, "beta": 111.22}, "sites": [["Ca", "4e", 0.0292, 0.0196, 0.255], ["Mn", "4e", 0.3804, 0.2468, 0.5981], ["F", "4e", 0.1, 0.1205, 0.5562], ["F", "4e", 0.1361, 0.1123, 0.0034], ["F", "4e", 0.324, 0.1949, 0.3333], ["F", "4e", 0.3429, 0.6358, 0.364], ["F", "4e", 0.3874, 0.6085, 0.8075]], "relaxed_in": "r²SCAN+U (U = 1.7 eV on Mn)", "starting_structure": "a calculated one from the Alexandria database"}, "values": {"magnetic_order": "antiferromagnetic", "kind_of_order_is_decided_in_this_method": true, "net_moment_μB_per_formula_unit": 0.0, "site_moments_μB": {"Mn": [3.26, -3.26]}, "list_of_orders": [{"order": "spins opposed in all of the Mn–Mn pairs at 3.97 Å, 3/5 at 5.44 Å, none at 5.47 Å and none at 6.25 Å", "energy_meV_per_magnetic_atom": -26}, {"order": "the ground state's order (spins opposed in all of the Mn–Mn pairs at 3.97 Å, 2/5 at 5.44 Å, all at 5.47 Å and none at 6.25 Å)", "energy_meV_per_magnetic_atom": -26}, {"order": "spins opposed in all of the Mn–Mn pairs at 3.97 Å, 3/5 at 5.44 Å, none at 5.47 Å and all at 6.25 Å", "energy_meV_per_magnetic_atom": -26}, {"order": "spins opposed in all of the Mn–Mn pairs at 3.97 Å, 2/5 at 5.44 Å, all at 5.47 Å and all at 6.25 Å", "energy_meV_per_magnetic_atom": -26}, {"order": "parallel spins", "energy_meV_per_magnetic_atom": 0}]}, "ground_state": {"method": "r²SCAN+U", "program": "dft", "energy_above_hull_meV_per_atom": 0}, "notes_on_the_results": {"notes": ["By their coarse meshes of k-points, the list's energies can be several meV off.", "Spins are opposed in all of the Mn–Mn pairs at 3.97 Å and in none at 5.42 Å. The spins form alternating (1 1 −1) layers, 2.3 Å apart. The pairs that F bridges at over 140° are Mn–F–Mn at 3.97 Å (145°), all opposed.", "This is the lowest state found from 14 collinear starts. The list's distances and energies, per Mn, are from rougher runs with fewer k-points, on the structure relaxed from parallel spins. With the two compared states relaxed and with the full k-points, this state lies 27 meV per Mn below parallel spins. The list leaves out further states, from −13.0 up.", "The electrons with a U may settle in several states, and this is the lowest that a search found in this cell."]}}